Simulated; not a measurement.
{"formula": "Ag2Te4O11", "space_group": "P-1", "property": "surface energy and band edges", "of": {"face": "(0 1 0)", "termination": "2 O, with O at 0.17 Å beneath it as cut"}, "method": {"name": "r²SCAN on a slab, with HSE06 for the band edges that are marked so", "program": "dft", "known_error": "In our tests on ten faces, ionisation energies were on average 0.4 eV off in HSE06 and 0.8 in r²SCAN, and up to 1.1 and 1.7 too low (MgO), and seven faces' affinities 0.3 and 0.4 eV off on average, and up to 0.9 and 1.2; the surface energy is untested."}, "notes": ["The band edges are the crystal's own, and leave out the face's states in the gap.", "The cut breaks 5.7 Te–O (1.96 to 2.09 Å) and 2.8 Ag–O (2.82 Å) bonds per nm², besides 2.8 Ag–O (3.11 Å) contacts, for the two new faces together.", "The slab is bare and stoichiometric. A learned potential (PET-OMat) chose its cut and starting positions, from which r²SCAN relaxed it, with its middle held. A reconstruction may have been missed.", "The values leave out spin–orbit coupling.", "The remaining notes are on the crystal's structure and ground state.", "r²SCAN puts Cu's and Ag's filled d levels too high, so such a compound's gap is typically 0.8 to 1.5 eV too narrow, and can close."], "structure": {"cell": {"a": 7.303, "b": 7.401, "c": 9.671, "alpha": 95.39, "beta": 93.33, "gamma": 119.51}, "sites": [["Ag", "2i", 0.0106, 0.3239, 0.1489], ["Ag", "2i", 0.2302, 0.2207, 0.4883], ["Te", "2i", -0.0041, 0.181, 0.8285], ["Te", "2i", 0.2247, 0.7145, 0.4985], ["Te", "2i", 0.4862, 0.6876, 0.8102], ["Te", "2i", 0.4892, 0.1921, 0.8135], ["O", "2i", 0.0592, 0.8013, 0.3625], ["O", "2i", 0.079, 0.4402, 0.3991], ["O", "2i", 0.2048, 0.1067, 0.7412], ["O", "2i", 0.2151, 0.5031, 0.8612], ["O", "2i", 0.2324, 0.1339, 0.235], ["O", "2i", 0.2297, 0.7325, 0.123], ["O", "2i", 0.3866, 0.8908, 0.7995], ["O", "2i", 0.3923, 0.1825, 0.9971], ["O", "2i", 0.3938, 0.5932, 0.6152], ["O", "2i", 0.4109, 0.5079, 0.1687], ["O", "2i", 0.4656, 0.8118, 0.3811]], "relaxed_in": "r²SCAN", "starting_structure": "a calculated one from the Materials Project", "slab": {"atoms": 102, "thickness_A": 19.1, "surface_cell": {"a": 7.3, "b": 9.67, "gamma": 86.7}}}, "values": {"surface_energy_J_per_m2": 0.72, "ionisation_energy_eV": 6.3, "electron_affinity_eV": 4.44, "ionisation_energy_hse06_eV": 6.99, "electron_affinity_hse06_eV": 4.18, "gap_at_face_eV": 1.2, "filled_surface_states_above_valence_top_eV": 0.18, "empty_surface_states_below_conduction_bottom_eV": 0.48, "tensile_surface_stress_averaged_over_directions_N_per_m": 0.6, "outer_atoms_move_out_from_slab_middle_A": {"O": {"least": -0.19, "greatest": -0.07}}}, "ground_state": {"method": "r²SCAN", "program": "dft", "energy_above_hull_meV_per_atom": 0, "magnetic_order": "none"}, "notes_on_the_results": {"notes": ["Another cut of this face gives 0.75 J/m²."]}, "run_times": {"this_property": ["The learned potential PET-OMat, first guess at the structure, which DFT may not use (34 atoms): 17 s on 4 vCPUs (AMD EPYC).", "The learned potential PET-OMat, screening and relaxations of candidate slabs, 3 runs (at most 128 atoms): from 2.5 min (1 face) to 15 min (14 faces) on 16 vCPUs, summing to 21 min.", "r²SCAN relaxation in a fixed cell, 2 runs (68 atoms, 9 k-points, cell with vacuum, 12 steps): 57 to 85 s each on 16 vCPUs (AMD EPYC).", "r²SCAN relaxation in a fixed cell (102 atoms, 9 k-points, cell with vacuum, 7 steps): 5 s on one H100 GPU.", "r²SCAN single point, 5 runs: from 20 s (34 atoms, 3×3×3 k-mesh) to 90 s (102 atoms, 9 k-points, cell with vacuum) on 4 vCPUs, summing to 4.0 min.", "r²SCAN single point (34 atoms, 528 k-points): 1.9 min on 16 vCPUs (AMD EPYC).", "r²SCAN relaxation in a fixed cell, 8 runs (cell with vacuum): from 67 s (68 atoms, 6 k-points, 12 steps) to 6.6 min (102 atoms, 20 k-points, 9 steps) on 16 vCPUs (Intel Xeon), summing to 22 min.", "r²SCAN single point, 13 runs: from 16 s (68 atoms, 9 k-points, cell with vacuum) to 9.2 min (102 atoms, 48 k-points, cell with vacuum) on 16 vCPUs, summing to 18 min.", "r²SCAN single point with band energies, 5 runs: from 16 s (34 atoms, 24 k-points, bands at 1 k-point) to 3.8 min (102 atoms, 48 k-points, bands at 17 k-points, cell with vacuum) on 16 vCPUs, summing to 10 min.", "HSE06 single point with band energies (34 atoms, 24 k-points, bands at 7 k-points): 55 s on 32 vCPUs (Intel Xeon).", "HSE06 single point, 5 runs (68 atoms, cell with vacuum): from 1.8 min (4 k-points) to 7.7 min (9 k-points) on 16 vCPUs, summing to 16 min.", "r²SCAN single point with band energies (102 atoms, 9 k-points, bands at 20 k-points, cell with vacuum): 5 s on one H100 GPU.", "r²SCAN single point with band energies (34 atoms, 18 k-points, bands at 1 k-point): 14 s on 4 vCPUs (Intel Xeon 6975P-C).", "Together these used 25 vCPU-hours and 10 s of an H100.", "These runs were for 5 cuts of its faces together."]}}